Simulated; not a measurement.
{"formula": "Cs4YbSn3Se9", "space_group": "R3", "property": "electric field gradients and quadrupole couplings", "method": {"name": "r²SCAN+rVV10", "program": "dft", "known_error": "In our tests on 74 crystals, 83 quadrupole couplings of various elements lay typically 10% from the measured ones, and within 25% four times in five, though small ones can be far off."}, "notes": ["The gradients are for atoms at rest. Vzz is the tensor's principal value of largest size. A coupling is the size of eQVzz/h, for the isotope's tabulated quadrupole moment Q (Stone, IAEA, INDC(NDS)-0833, 2021). A site's number counts its element's sites in the structure's order.", "Spin–orbit coupling is left out, which can move the gradients at and beside Yb and Sn. In our tests it moved some heavy elements' by next to nothing, and Bi's in Bi₂Se₃ by over half.", "The remaining notes are on the crystal's structure and ground state.", "r²SCAN binds trivalent Yb too weakly, by about 0.6 eV for each Yb atom beyond its usual error, and divalent YbCl₂ by 0.4, in our tests against measurement.", "r²SCAN puts ytterbium's filled 4f states too high, so the real gap may be much wider than r²SCAN's.", "The ground state's two gaps alone don't show whether spin–orbit coupling has inverted the bands.", "With spin–orbit coupling a gap in r²SCAN+rVV10 is usually too narrow, unless the bands are inverted, so it needn't be nearer the real one than the gap without."], "caution": "Some of these results are doubtful; see the notes after them.", "structure": {"cell": {"a": 14.281, "c": 9.681}, "sites": [["Cs", "3a", 0, 0, 0], ["Cs", "9b", 0.0002, 0.4372, 0.3169], ["Yb", "3a", 0, 0, 0.4668], ["Sn", "9b", 0.0185, 0.5769, 0.9144], ["Se", "9b", 0.0369, 0.5966, 0.6499], ["Se", "9b", 0.0307, 0.1847, 0.3029], ["Se", "9b", 0.168, 0.1154, 0.6752]], "relaxed_in": "r²SCAN+rVV10", "starting_structure": "a guess, made by putting other elements into another crystal's structure, and relaxing or resizing it with learned potentials"}, "values": {"sites": {"Cs1": {"Vzz_1e21_V_per_m2": -7.14, "asymmetry": 0.0, "Vzz_axis": "along c", "isotope": "133Cs", "quadrupole_coupling_size_MHz": 0.593, "highest_NQR_line_MHz": 0.127}, "Cs2": {"Vzz_1e21_V_per_m2": 4.51, "asymmetry": 0.22, "Vzz_axis": "at 59° to its shortest bond (to Se)", "isotope": "133Cs", "quadrupole_coupling_size_MHz": 0.374, "highest_NQR_line_MHz": 0.08}, "Yb": {"Vzz_1e21_V_per_m2": null}, "Sn": {"Vzz_1e21_V_per_m2": 9.19, "asymmetry": 0.88}, "Se1": {"Vzz_1e21_V_per_m2": -32.1, "asymmetry": 0.36}, "Se2": {"Vzz_1e21_V_per_m2": 35.6, "asymmetry": 0.1}, "Se3": {"Vzz_1e21_V_per_m2": 36.1, "asymmetry": 0.17}}}, "ground_state": {"method": "r²SCAN+rVV10", "program": "dft", "energy_above_hull_meV_per_atom": 0, "magnetic_order": "none"}, "notes_on_the_results": {"notes": ["In 10²¹ V/m², Vzz comes out as −0.85 (asymmetry 0.00) at Yb. That isn't given as a value, since the f shell may be partly filled, and this calculation can't be relied on for which of its orbitals are filled.", "Where the asymmetry is near 1, Vzz's sign and axis say little."]}, "run_times": {"this_property": ["r²SCAN+rVV10 single point with electric field gradients (17 atoms, 80 k-points): 58 s on 16 vCPUs (Intel Xeon)."]}}